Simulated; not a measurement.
{"series": "The residual resistivity of Ir (fcc) with Br on sites of Ir", "what_changes": "their number", "about": "These values are gathered from the members' own records, and the series may have further members that aren't given here. A pair of members is compared in the methods that have both. The methods disagree on it if two put it in opposite orders, each by more than any stated margin, and it's otherwise too close to tell if one is within that margin. Signs are counted likewise. A percentage is null where the mean size is within the margin. Agreement between methods doesn't show that they're right.", "quantities": [{"quantity": "the residual resistivity, in µΩ·cm", "methods_and_checks": ["The Kubo–Greenwood formula on plane-wave DFT in VASP, with our own extrapolation from an added scattering rate η to none, in three random supercells of about 200 sites, with their atoms at rest after relaxations by a learned potential and then PBEsol. The cells' scatter leaves a value unsure by several per cent or more, in all the methods alike, so close members' order is unsure. We didn't calculate whether a crystal would hold so much disorder. We compared about 680 of our results with about 3 defects for each 100 sites, in PBEsol, with the dilute limit by another method and program, which they needn't match exactly. In hosts with ample carriers, about 530 defects with no spin gave a median of 0.99 times that limit, with four fifths between 0.78 and 1.22 times, and all between 0.3 and 2.5. Another 70 weak scatterers, whose limit is under 5 µΩ·cm, gave 0.8 to 2.3 times, and 34 that were run with spin 0.2 to 1.9. In semimetals and other hosts with few carriers, 46 gave 0.1 to 3.3 times. That leaves out the cases that we call unresolved and ten whose guests lay in another place, and no larger amount was compared. The functionals share these errors, so their spread is no bound on them. This method narrowly passed its lab check on crystals. r²SCAN (or PBEsol, for three with moments) was off by a factor of 1.32 on average, where our limit for passing is 1.35, against the measured residual resistivities of 21 crystals with 2 to 26% of vacancies or solutes. It gave 0.6 to 1.3 times the measured value, but 3.5 times for one nitride whose perfect crystal is unstable. It put in the right order all ten pairs that differ only in amount, and whose measured values differ by over 20%. None had interstitials or exchanged atoms, and none was of NiAl, TiN, Ru, Mo, Rh or Ir."], "members": [{"member": "2.9 for each 100 of all its sites", "r²SCAN": 14.8, "PBEsol": 14.9, "LDA": 14.8}, {"member": "5.8 for each 100 of all its sites", "r²SCAN": 28.4, "PBEsol": 28.3, "LDA": 28.1}], "agreement": {"margin": 2.0, "all methods": {"on_each_member's_sign": {"agree": 2, "disagree": 0}, "on_each_pair's_order": {"agree": 1, "disagree": 0}}, "PBEsol against r²SCAN": {"on_each_member's_sign": {"agree": 2, "disagree": 0}, "on_each_pair's_order": {"agree": 1, "disagree": 0}, "mean_difference": 0.0, "mean_absolute_difference_as_percent_of_the_mean_size": 0.5, "mean_absolute_difference_in_changes_between_members_as_percent_of_their_mean_size": 1.5}, "LDA against r²SCAN": {"on_each_member's_sign": {"agree": 2, "disagree": 0}, "on_each_pair's_order": {"agree": 1, "disagree": 0}, "mean_difference": -0.15, "mean_absolute_difference_as_percent_of_the_mean_size": 0.7, "mean_absolute_difference_in_changes_between_members_as_percent_of_their_mean_size": 2.2}}}]}